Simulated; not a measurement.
{"formula": "ZnIn2S4", "space_group": "P6_3mc", "property": "Raman spectrum", "method": {"name": "harmonic modes at Γ, from force constants by displacements in r²SCAN+rVV10, and Born charges and Raman tensors by perturbation theory in r²SCAN, with Placzek's formula for a powder's areas at 532 nm and 300 K, off resonance", "program": "The DFT code, with our own scripts for the modes, their symmetries and their areas", "known_error": "In our tests on 40 insulators, half of 110 measured Raman lines were met within 1.4%, and nine in ten within 7%."}, "notes": ["Strongest means of largest area. Widths aren't calculated, and a narrow line may stand taller.", "Only a few kinds of bond are examined in naming a mode's motion, so it may also stretch others.", "Polar modes are given at their transverse frequencies, with only the Raman area that is scattered within about 15 cm⁻¹ of those. Their longitudinal and oblique waves scatter at other frequencies, and are left out of the lines, the total and the shares.", "Stability away from Γ wasn't calculated.", "The remaining notes are on the crystal's structure and ground state.", "A real form can lie above another if it is made at high pressure or temperature. DFT can also misrank two forms, as r²SCAN puts rutile above anatase, and hcp Co above bcc."], "caution": "Some of these results are doubtful; see the notes after them.", "values": {"lines_allowed_by_symmetry": 19, "strongest_line_cm-1": null, "strongest_line_percent_of_area": null, "strongest_line_efficiency_1e-9_per_cm_per_sr": null, "total_efficiency_1e-9_per_cm_per_sr": null, "lines": [{"frequency_cm-1": 19, "symmetry": "E2", "area_percent_of_strongest": null, "kinetic_energy_and_motion": "In 55%, S 32%"}, {"frequency_cm-1": 24, "symmetry": "E2", "area_percent_of_strongest": null, "kinetic_energy_and_motion": "In 67%, S 23%"}, {"frequency_cm-1": 32, "symmetry": "E1", "area_percent_of_strongest": null, "kinetic_energy_and_motion": "In 77%, S 22%"}, {"frequency_cm-1": 45, "symmetry": "E1", "area_percent_of_strongest": null, "kinetic_energy_and_motion": "Zn 52%, S 30%, In 18%"}, {"frequency_cm-1": 46, "symmetry": "E2", "area_percent_of_strongest": null, "kinetic_energy_and_motion": "Zn 45%, In 28%, S 27%"}, {"frequency_cm-1": 96, "symmetry": "A1", "area_percent_of_strongest": null, "kinetic_energy_and_motion": "Zn 58%, In 21%, S 20%"}, {"frequency_cm-1": 136, "symmetry": "A1", "area_percent_of_strongest": null, "kinetic_energy_and_motion": "In 77%, S 20%"}, {"frequency_cm-1": 155, "symmetry": "E1", "area_percent_of_strongest": null, "kinetic_energy_and_motion": "S 91%; stretches In–S"}, {"frequency_cm-1": 155, "symmetry": "E2", "area_percent_of_strongest": null, "kinetic_energy_and_motion": "S 91%; stretches In–S"}, {"frequency_cm-1": 165, "symmetry": "A1", "area_percent_of_strongest": null, "kinetic_energy_and_motion": "S 74%, Zn 23%"}, {"frequency_cm-1": 234, "symmetry": "E2", "area_percent_of_strongest": null, "kinetic_energy_and_motion": "S 78%, In 21%; stretches In–S"}, {"frequency_cm-1": 234, "symmetry": "E1", "area_percent_of_strongest": null, "kinetic_energy_and_motion": "S 78%, In 21%; stretches In–S"}, {"frequency_cm-1": 269, "symmetry": "A1", "area_percent_of_strongest": null, "kinetic_energy_and_motion": "S 83%, In 17%"}, {"frequency_cm-1": 290, "symmetry": "E2", "area_percent_of_strongest": null, "kinetic_energy_and_motion": "S 80%, In 20%; stretches In–S"}, {"frequency_cm-1": 290, "symmetry": "E1", "area_percent_of_strongest": null, "kinetic_energy_and_motion": "S 80%, In 20%; stretches In–S"}, {"frequency_cm-1": 297, "symmetry": "A1", "area_percent_of_strongest": null, "kinetic_energy_and_motion": "S 83%, In 17%; stretches In–S and Zn–S"}, {"frequency_cm-1": 314, "symmetry": "E2", "area_percent_of_strongest": null, "kinetic_energy_and_motion": "S 69%, Zn 31%; stretches Zn–S"}, {"frequency_cm-1": 314, "symmetry": "E1", "area_percent_of_strongest": null, "kinetic_energy_and_motion": "S 69%, Zn 31%; stretches Zn–S"}, {"frequency_cm-1": 372, "symmetry": "A1", "area_percent_of_strongest": null, "kinetic_energy_and_motion": "S 89%; stretches In–S"}], "optical_modes_by_where_symmetry_allows_them": {"Raman": "7E2", "Raman and infrared": "6A1 + 6E1", "neither Raman nor infrared": "7B1"}, "mean_electronic_permittivity": 6.8}, "measured": ["Measured on ZnIn2S4 (phase not stated): electronic permittivity 6 (in the basal plane, 300 K, uniaxial (non-spinel) modification, infrared).", "Measured on ZnIn2S4 (layered): electronic permittivity 6 (in the basal plane, 300 K, infrared)."], "structure": {"cell": {"a": 3.875, "c": 24.458}, "sites": [["Zn", "2a", 0, 0, 0], ["In", "2b", "1/3", "2/3", 0.1562], ["In", "2b", "1/3", "2/3", 0.8187], ["S", "2a", 0, 0, 0.1051], ["S", "2a", 0, 0, 0.3619], ["S", "2b", "1/3", "2/3", 0.7189], ["S", "2b", "1/3", "2/3", 0.9791]], "relaxed_in": "r²SCAN+rVV10", "starting_structure": "a measured one from the Crystallography Open Database"}, "ground_state": {"method": "r²SCAN+rVV10", "program": "dft", "energy_above_hull_meV_per_atom": 79, "magnetic_order": "none"}, "notes_on_the_results": {"notes": ["In r²SCAN+rVV10 the least direct gap is only 0.54 eV, under our limit of 0.7 eV, below which a response of third order depends strongly on the gap, and may not be converged. So the lines' areas are unsettled, and nothing that rests on them counts as a value.", "Its lines under 50 cm⁻¹ aren't counted among the strongest, in the shares or in the efficiencies. They lie close to the laser's own line, and their areas go nearly as the inverse square of an unsure frequency. As calculated, and in percent of the strongest line above 50 cm⁻¹, those areas are 11 at 19, 2 at 24, 72 at 32, 3 at 45 and 18 at 46 cm⁻¹.", "By the unsettled areas, the line of largest area above 50 cm⁻¹, at 297 cm⁻¹ and of symmetry A1, has an efficiency of 5757 × 10⁻⁹ per cm and steradian, and 25% of the area of all the transverse lines above 50 cm⁻¹. Together, they have 23355 × 10⁻⁹ per cm and steradian.", "The line at 269 cm⁻¹ is 85% as strong as the strongest, so a small error could make them change places.", "In the vibration at 297 cm⁻¹, with the largest move of an atom taken as 0.1 Å, the first-order changes of length include +0.01 to +0.10 Å for Zn–S (2.29 to 2.57 Å long, and changing most at 2.57) and −0.06 to +0.03 Å for In–S (2.44 to 2.71 Å long, and changing most at 2.56).", "For the three strongest lines above 50 cm⁻¹ by the unsettled areas, the sites with at least 15% of the kinetic energy are: S1 (74%) and In1 (16%) in the A1 line at 297 cm⁻¹; S2 (77%) and In2 (16%) in the A1 line at 269 cm⁻¹; In1 (50%) and In2 (27%) in the A1 line at 136 cm⁻¹. An element's sites are numbered in the structure's order.", "With a least direct gap of only 0.54 eV in r²SCAN+rVV10, the Raman strengths are rough, and in our test a gap of 1.2 eV gave ZnO the wrong strongest line. They grow fast as a gap narrows, so any error in the gap shows in them, and a laser of 2.33 eV that is near the real gap, or above it, gives other strengths, by resonance.", "The lowest frequency is too near zero to tell whether the crystal would distort, since for such a vibration a real one under 20 cm⁻¹ can't be told from an imaginary one.", "The remaining notes are on the crystal's structure and ground state.", "The crystal's relaxation moved far from the starting structure.", "The crystal lies 79 meV per atom above another structure of this formula, one from the Materials Project in space group Fd-3m.", "At its size, the gap in r²SCAN+rVV10 is typically 20 to 40% too narrow, by our tests, and can be under half the real one."]}, "run_times": {"this_property": ["r²SCAN+rVV10 finite-difference Γ-point phonons with their ground state (14 atoms, 200 k-points): 65 s on 16 vCPUs (AMD EPYC).", "r²SCAN DFPT permittivity and Born charges with their ground state (14 atoms, 200 k-points, further k-points of its own for the field's response): 91 s on 16 vCPUs (Intel Xeon).", "r²SCAN DFPT Raman tensors and χ⁽²⁾ with their ground state (14 atoms, 36 k-points, 242-point k-mesh for the density and further k-points of its own for the field's response): 15 min on 16 vCPUs (Intel Xeon).", "Together these used 4.6 vCPU-hours."]}}